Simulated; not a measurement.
{"formula": "Ba3ScGa2O8", "space_group": "C2/m", "property": "electric field gradients and quadrupole couplings", "method": {"name": "r²SCAN", "program": "dft", "known_error": "In our tests on 74 crystals, none a known magnet or with a U, 83 quadrupole couplings lay typically 10% from the measured ones, but small ones can be far off, and in four salts with nearly degenerate d orbitals Fe's Mössbauer splittings were mostly 1.6 to 3 times too large."}, "notes": ["The gradients are for atoms at rest. Vzz is the tensor's principal value of largest size. A coupling is the size of eQVzz/h, for the isotope's tabulated quadrupole moment Q (Stone, IAEA, INDC(NDS)-0833, 2021). A site's number counts its element's sites in the structure's order.", "The gradients are those of the magnetic state, whose order, uneven filling of the orbitals or slight distortion can give a site a gradient or an asymmetry that the structure's symmetry forbids. Where it makes a site's atoms differ, the largest is given. An NQR line leaves out the hyperfine field of that order, which would split it.", "The remaining notes are on the crystal's structure and ground state.", "Where the moments lie on non-metals, the gap in r²SCAN can be far narrower than a hybrid functional's.", "r²SCAN can choose the wrong magnetic order, or give one to a crystal that really has none."], "caution": "Some of these results are doubtful; see the notes after them.", "structure": {"cell": {"a": 10.1, "b": 5.796, "c": 7.427, "beta": 93.19}, "sites": [["Ba", "2a", 0, 0, 0], ["Ba", "4i", 0.3325, 0, 0.3419], ["Sc", "2c", 0, 0, 0.5], ["Ga", "4i", 0.3398, 0, 0.7684], ["O", "4i", 0.1609, 0, 0.7054], ["O", "4i", 0.3854, 0, 0.0106], ["O", "8j", 0.0906, 0.2464, 0.3423]], "relaxed_in": "r²SCAN", "starting_structure": "a calculated one from the Alexandria database"}, "values": {"sites": {"Ba1": {"Vzz_1e21_V_per_m2": 17.7, "asymmetry": 0.99, "isotope": "137Ba", "quadrupole_coupling_size_MHz": 101, "highest_NQR_line_MHz": 58.1}, "Ba2": {"Vzz_1e21_V_per_m2": 6.24, "asymmetry": 0.12, "isotope": "137Ba", "quadrupole_coupling_size_MHz": 35.6, "highest_NQR_line_MHz": 17.9}, "Sc": {"Vzz_1e21_V_per_m2": 2.53, "asymmetry": 0.82, "isotope": "45Sc", "quadrupole_coupling_size_MHz": 13.4, "highest_NQR_line_MHz": 2.67}, "Ga": {"Vzz_1e21_V_per_m2": -2.27, "asymmetry": 0.07, "Vzz_axis": "at 17° to its shortest bond (to O)", "isotope": "69Ga", "quadrupole_coupling_size_MHz": 9.39, "highest_NQR_line_MHz": 4.7}, "O1": {"Vzz_1e21_V_per_m2": 6.14, "asymmetry": 0.12, "isotope": "17O", "quadrupole_coupling_size_MHz": 3.8, "highest_NQR_line_MHz": 1.14}, "O2": {"Vzz_1e21_V_per_m2": 10.5, "asymmetry": 0.69, "isotope": "17O", "quadrupole_coupling_size_MHz": 6.51, "highest_NQR_line_MHz": 1.81}, "O3": {"Vzz_1e21_V_per_m2": 4.93, "asymmetry": 0.16, "isotope": "17O", "quadrupole_coupling_size_MHz": 3.05, "highest_NQR_line_MHz": 0.912}}}, "ground_state": {"method": "r²SCAN", "program": "dft", "energy_above_hull_meV_per_atom": 60, "magnetic_order": "ferromagnetic", "kind_of_order_is_decided_in_this_method": false}, "notes_on_the_results": {"notes": ["By Löwdin's projections, Ga's p orbital along the axis of Vzz holds 0.47 electrons, and the two across it 0.46 each on average. These counts move charge from anions to cations, so they compare only between sites with like neighbours, and to about 0.03 electron. In our tests an imbalance of under 0.2 electron followed the gradient poorly.", "Where the asymmetry is near 1, Vzz's sign and axis say little.", "The remaining notes are on the crystal's structure and ground state.", "The crystal's relaxation began in space group P-3m1 with 14 atoms in the primitive cell, and didn't keep that symmetry.", "The magnetic order is undecided, since the lowest states are too close to rank with confidence.", "The gap depends on the order: in r²SCAN and on the same k-points, another state, with opposed spins and no net moment, has a gap that is 0.12 eV wider."]}, "run_times": {"this_property": ["r²SCAN single point with electric field gradients (28 atoms, 288 k-points, spin-polarised): 90 s on 16 vCPUs (AMD EPYC).", "r²SCAN single point (28 atoms, 288 k-points, spin-polarised): 1.9 min on 16 vCPUs (AMD EPYC).", "Together these used 54 vCPU-minutes."]}}